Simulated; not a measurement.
{"formula": "YMg2As2", "space_group": "P-3m1", "property": "electric field gradients and quadrupole couplings", "method": {"name": "r²SCAN", "program": "dft", "known_error": "In our tests on 74 crystals, 83 quadrupole couplings of various elements lay typically 10% from the measured ones, and within 25% four times in five, though small ones can be far off."}, "notes": ["The gradients are for atoms at rest. Vzz is the tensor's principal value of largest size. A coupling is the size of eQVzz/h, for the isotope's tabulated quadrupole moment Q (Stone, IAEA, INDC(NDS)-0833, 2021)."], "caution": "Some of these results are doubtful; see the notes after them.", "structure": {"cell": {"a": 4.305, "c": 6.926}, "sites": [["Y", "1a", 0, 0, 0], ["Mg", "2d", "1/3", "2/3", 0.3602], ["As", "2d", "1/3", "2/3", 0.7532]], "relaxed_in": "r²SCAN", "starting_structure": "a calculated one from the Alexandria database"}, "values": {"sites": {"Y": {"Vzz_1e21_V_per_m2": -0.21, "asymmetry": 0.0}, "Mg": {"Vzz_1e21_V_per_m2": 0.03}, "As": {"Vzz_1e21_V_per_m2": 0.12, "asymmetry": 0.0, "Vzz_axis": "along c (towards a neighbouring Mg)", "isotope": "75As", "quadrupole_coupling_size_MHz": 0.932, "highest_NQR_line_MHz": 0.466}}}, "ground_state": {"method": "r²SCAN", "program": "dft", "energy_above_hull_meV_per_atom": 94, "magnetic_order": "none"}, "notes_on_the_results": {"notes": ["At As, a coarser mesh of k-points changes the gradient by 17%.", "By Löwdin's projections, As's p orbital along the axis of Vzz holds 1.56 electrons, and the two across it 1.56 each on average. These counts move charge from anions to cations, so they compare only between sites with like neighbours, and to about 0.03 electron. In our tests an imbalance of under 0.2 electron followed the gradient poorly.", "At Y and Mg, a coarser mesh of k-points may change the gradient by up to a quarter, or by 0.04 × 10²¹ V/m² where it is small.", "At Mg the asymmetry comes out as 0.00, and 25Mg's coupling and highest NQR line as 0.13 and 0.039 MHz. Only Vzz is given as a value, and it shows only that the gradient is near zero, since in a metal so small a one may be mostly the k-mesh's noise."]}, "run_times": {"this_property": ["r²SCAN single point with electric field gradients (5 atoms, 4,356 k-points): 10 s on 16 vCPUs (AMD EPYC).", "r²SCAN single point with electric field gradients (5 atoms, 2,025 k-points): 23 s on 4 vCPUs (Intel Xeon).", "r²SCAN single point (5 atoms, 972 k-points): 19 s on 4 vCPUs (Intel Xeon).", "Together these used 5.5 vCPU-minutes."]}}